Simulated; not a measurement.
{"formula": "ZrRhIrSn", "space_group": "I-4m2", "property": "plasma frequency and Fermi velocity", "method": {"name": "r²SCAN", "program": "The DFT code and BoltzTraP2 26.3.1", "known_error": "In our tests on 28 metals, its plasma frequencies missed the measured ones by 13% in the median and were mostly too high, most of all in the magnets Fe and FeSn, at 1.7 and 2.6 times the measured."}, "notes": ["BoltzTraP2 interpolated the bands from 657 irreducible k-points. The sums over the Fermi surface are at 300 K, without spin–orbit coupling. The plasma frequency is Drude's, unscreened. All electrons are taken to have one mean free path λ, which isn't calculated. Correlations that make electrons heavier are left out."], "values": {"plasma_frequency_eV": 2.08, "rms_fermi_velocity_1e5_m_per_s": 4.19, "resistivity_times_mean_free_path_1e-16_ohm_m2": 54.1, "lowest_plasma_frequency_eV": 1.48, "highest_plasma_frequency_eV": 2.93, "resistivity_times_mean_free_path_along_best_axis_1e-16_ohm_m2": 32.4, "resistivity_times_mean_free_path_along_worst_axis_1e-16_ohm_m2": 81.4}, "structure": {"cell": {"a": 4.245, "c": 7.557}, "sites": [["Zr", "2a", 0, 0, 0], ["Rh", "2c", 0, 0.5, 0.25], ["Ir", "2d", 0, 0.5, 0.75], ["Sn", "2b", 0, 0, 0.5]], "relaxed_in": "r²SCAN", "starting_structure": "a calculated one from the Alexandria database"}, "ground_state": {"method": "r²SCAN", "program": "dft", "energy_above_hull_meV_per_atom": 36, "magnetic_order": "none"}, "notes_on_the_results": {"notes": ["The plasma frequency is 1.48 eV in the ab plane and 2.93 along c, with a root mean square of 2.08. On their own k-mesh, these sums have 0.16 states per eV and atom at the Fermi level.", "The resistivity times λ is 81.4 × 10⁻¹⁶ Ω m² in the ab plane and 32.4 along c, with a harmonic mean of 54.1."]}, "run_times": {"this_property": ["r²SCAN single point with band energies, 5 runs (4 atoms, 9×9×9 k-mesh): from 14 s (bands at 105 k-points) to 22 s (bands at 320 k-points) on 4 vCPUs (AMD EPYC), summing to 95 s.", "BoltzTraP2, band interpolation and Boltzmann transport, 3 runs (4 atoms): from 7 s (4 bands, 105 irreducible k-points) to 8 s (5 bands, 301 irreducible k-points) on 4 vCPUs (AMD EPYC), summing to 22 s.", "Together these used 7.8 vCPU-minutes."]}}